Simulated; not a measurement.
{"formula": "K2Mg2AsP", "space_group": "P4mm", "property": "point defect", "of": {"defect": "K vacancy", "site": ["K", "1a", 0, 0, 0]}, "method": {"name": "r²SCAN+rVV10 supercell at one k-point, searched from several starting structures in PBEsol, corrected for its size, and set against HSE06's band edges", "program": "VASP 6.6.1, with our DFT code for the band edges and the permittivity, and pydefect 0.10.1 for the correction"}, "notes": ["The remaining notes are on the crystal's structure and ground state.", "The gap in r²SCAN+rVV10 is typically 20 to 30% too narrow, by our tests."], "caution": "Some of these results are doubtful; see the notes after them.", "structure": {"cell": {"a": 4.481, "c": 7.607}, "sites": [["K", "1a", 0, 0, 0], ["K", "1b", 0.5, 0.5, 0.2791], ["Mg", "2c", 0.5, 0, 0.645], ["As", "1a", 0, 0, 0.4495], ["P", "1b", 0.5, 0.5, 0.8278]], "relaxed_in": "r²SCAN+rVV10", "starting_structure": "a calculated one from the Open Quantum Materials Database"}, "values": {"host_band_gap_eV": 2.27, "stable_charges": [0, -1], "transition_levels": [{"charges": "0/-1", "above_valence_band_eV": 0.15, "below_conduction_band_eV": 2.12, "kind": "shallow acceptor"}], "formation_energy_with_fermi_level_at_valence_band_top_eV": {"0": 1.3, "-1": 1.45}, "formation_energy_with_fermi_level_in_mid_gap_eV": 0.32, "growth_for_these_energies": {"favours_the_defect": "most", "chemical_potentials_from_elements_at_0_K_eV": {"K": -1.0}, "in_equilibrium_with": ["solid KMgP from the Materials Project", "solid K₃P₇ (structure by analogy)", "solid Mg₃P₂ from the Materials Project"]}, "opposite_growth": {"chemical_potentials_from_elements_at_0_K_eV": {"K": 0.0}, "in_equilibrium_with": ["elemental K"], "adds_to_formation_energy_eV": 1.0}}, "ground_state": {"method": "r²SCAN+rVV10", "program": "our DFT code", "energy_above_hull_meV_per_atom": 2, "magnetic_order": "none"}, "notes_on_the_results": {"notes": ["Charges from +1 to −1 were calculated, in a supercell of 48 atoms whose images lie 11.8 Å apart. There, at one mean-value k-point, away from Γ, VASP relaxed six defect structures with PBEsol, and then, with r²SCAN+rVV10, the best at each charge that the defect held. A relaxation stops, often at its first step in the second functional, once it is predicted to gain under 4 meV more in the first or 8 meV in the second, and that gain is counted. One that runs out of steps may have up to 50 meV left. The size correction (after Kumagai and Oba) uses a static permittivity of 8.2 to 11.2 by axis. Of two sites it is on the one that is lowest at a charge of −1, by 0.09 eV in PBEsol. Its other charges were started only there, and on another site its levels may differ.", "Aligned by the mean electrostatic potential, HSE06's valence-band top lies 0.25 eV below r²SCAN+rVV10's, and its conduction-band bottom level with r²SCAN+rVV10's, whose gap is 2.03 eV with the supercell's settings. Unless it is said below, a deep level stays put while those edges move, so its depth changes by that edge's shift.", "The level (0/−1) is shallow: no deeper state of its hole was found by a search that began in PBEsol, and a hydrogen-like model with a calculated band mass of 1.2 free-electron masses binds it by roughly 0.15 eV.", "At a charge of −1, its nearest As (at first 3.42 Å away) moves about 0.1 Å outwards, its 4 nearest P (at first 3.43 Å away) move about 0.05 Å outwards, its 4 nearest Mg (at first 3.51 Å away) move about 0.1 Å inwards, and its 4 nearest K (at first 3.81 Å away) move about 0.2 Å inwards.", "These energies put the crystal 2 meV per atom above its competing phases of other formulas, which is within the functional's error, so it is taken as level with them, which narrows the chemical potentials' range or fixes them.", "With the Fermi level less than 0.82 eV below the conduction-band bottom its energy is below zero, so it would form until it had pushed the Fermi level back."], "on_the_method": {"known_error": "This sort of defect wasn't checked systematically, but donors' levels deeper than 0.1 eV were 0.4 eV from measured ones on average, and anion vacancies' 0.6 eV; formation energies were 0.5 eV off for Schottky and Frenkel pairs, nearly all in halides, and a like calculation of neutral oxygen vacancies was 0.8 eV off."}}, "run_times": {"this_property": ["Our DFT code, r²SCAN single point, 2 runs (6 atoms): 7 s (75 k-points) and 12 s (294 k-points) on 4 vCPUs (Intel Xeon).", "Our DFT code, r²SCAN single point with band energies, 3 runs (6 atoms): from 5 s (128 k-points, bands at 4 k-points) to 18 s (75 k-points, bands at 64 k-points) on 4 vCPUs, summing to 29 s.", "Our DFT code, HSE06 single point with band energies (6 atoms, 75 k-points, bands at 2 k-points): 14 s on 16 vCPUs (AMD EPYC).", "Our DFT code, r²SCAN DFPT Γ-point phonons, permittivity and Born charges with their ground state (6 atoms, 100 k-points, further k-points of its own for the field's response): 39 s on 4 vCPUs (AMD EPYC).", "pydefect, finite-size charge corrections, 8 runs: 2 to 3 s each on 4 vCPUs (AMD EPYC), summing to 20 s.", "Its runs, timed or not, include those on the perfect crystal, and any on an element, but not those behind its hull of competing phases."]}}